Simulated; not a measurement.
{"formula": "TlCr5Se8", "space_group": "C2/m", "property": "formation and cohesive energy", "units": {"formation energy": "eV per atom", "cohesive energy": "eV per atom"}, "notes": ["The measured volume is a single paper's, mostly at room temperature, and other papers' can differ from it by 1 or 2%.", "These energies are for 0 K, without zero-point motion, and without spin–orbit coupling unless their method names it.", "The starting structure is a measured one from the Crystallography Open Database, with 14 atoms in the primitive cell.", "The ground states with a U are in PBE+U (U = 2.8 eV on Cr).", "Each ground state has the lowest of a few collinear magnetic orders, which needn't be the real crystal's.", "A method without structure_from relaxed the crystal itself. Its time sums all of its runs on this crystal, with any search of magnetic orders. A method with structure_from starts from that ground state, whose runs its time leaves out, and so does one with relaxed_again_from, which then relaxes the crystal by its own method. Runs on elements and free atoms, which many crystals share, are mostly left out too. Machines differ, so like runs' times can differ severalfold. K-points are counted before symmetry."], "caution": "Some of these results are doubtful; see the notes after them.", "calculated": {"the local density approximation": [{"method": "LDA", "program": "our DFT code", "notes": ["Its PAW files were made for PBE, and in tests two programs' LDA formation energies typically differed by 0.01 eV per atom, and by 0.02 in oxides."], "values": {"formation energy": -0.425}, "volume_above_measured_percent": -11.4, "magnetic_order": "antiferromagnetic, undecided", "vCPU_hours": 9.8, "longest_run": "Our DFT code, LDA single point with band energies (28 atoms, 240 k-points, bands at 15 k-points, spin-polarised): 2.9 min on 16 vCPUs (Intel Xeon)", "notes_on_the_results": {"notes": ["Its relaxed structure has space group P1."]}}], "GGAs": [{"method": "AM05", "program": "VASP 6.6.1", "notes": ["The ground state's runs didn't search the filling of the open d or f shell, so a state of lower energy, perhaps with a gap, may have been missed."], "values": {"formation energy": -0.45}, "volume_above_measured_percent": -4.5, "magnetic_order": "antiferromagnetic, undecided"}, {"method": "BLYP", "program": "our DFT code", "values": {"formation energy": -0.557}, "volume_above_measured_percent": 12.9, "magnetic_order": "antiferromagnetic", "vCPU_hours": 3.1, "longest_run": "Our DFT code, BLYP single point (14 atoms, 60 k-points, spin-polarised, light settings): 61 s on 4 vCPUs (Intel Xeon)"}, {"method": "PBE", "program": "VASP 6.6.1", "values": {"formation energy": -0.537}, "volume_above_measured_percent": 2.6, "magnetic_order": "antiferromagnetic"}, {"method": "PBE", "program": "our DFT code", "values": {"formation energy": -0.538}, "volume_above_measured_percent": 2.4, "magnetic_order": "antiferromagnetic", "vCPU_hours": 6.4, "longest_run": "Our DFT code, PBE single point with band energies (28 atoms, 240 k-points, bands at 35 k-points, spin-polarised): 1.8 min on 16 vCPUs (Intel Xeon)"}, {"method": "PBEsol", "program": "our DFT code", "values": {"formation energy": -0.494}, "volume_above_measured_percent": -5.9, "magnetic_order": "ferrimagnetic", "vCPU_hours": 7.9, "longest_run": "Our DFT code, PBEsol relaxation (28 atoms, 240 k-points, spin-polarised, 2 steps): 2.0 min on 16 vCPUs (Intel Xeon)"}, {"method": "PBEsol", "program": "VASP 6.6.1", "values": {"formation energy": -0.492}, "volume_above_measured_percent": -5.7, "magnetic_order": "ferrimagnetic, undecided"}, {"method": "revPBE", "program": "our DFT code", "values": {"formation energy": -0.524}, "volume_above_measured_percent": 8.4, "magnetic_order": "antiferromagnetic", "vCPU_hours": 2.9, "longest_run": "Our DFT code, revPBE single point with band energies (28 atoms, 75 k-points, bands at 83 k-points, spin-polarised): 67 s on 16 vCPUs (AMD EPYC)"}, {"method": "RPBE", "program": "our DFT code", "values": {"formation energy": -0.523}, "volume_above_measured_percent": 10.0, "magnetic_order": "antiferromagnetic", "vCPU_hours": 2.5, "longest_run": "Our DFT code, RPBE single point with band energies (28 atoms, 75 k-points, bands at 83 k-points, spin-polarised): 62 s on 16 vCPUs (AMD EPYC)"}], "GGAs with dispersion forces": [{"method": "BEEF-vdW", "program": "VASP 6.6.1", "notes": ["The ground state's runs didn't search the filling of the open d or f shell, so a state of lower energy, perhaps with a gap, may have been missed."], "values": {"formation energy": -0.578}, "volume_above_measured_percent": 8.4, "magnetic_order": "ferromagnetic, undecided"}, {"method": "optB86b-vdW", "program": "VASP 6.6.1", "values": {"formation energy": -0.528}, "volume_above_measured_percent": -1.6, "magnetic_order": "ferrimagnetic, undecided"}, {"method": "optB88-vdW", "program": "VASP 6.6.1", "values": {"formation energy": -0.563}, "volume_above_measured_percent": 1.4, "magnetic_order": "ferrimagnetic, undecided"}, {"method": "PBE+D3", "program": "our DFT code", "caution": "Some of these results are doubtful; see the notes after them.", "values": {"formation energy": -0.607}, "volume_above_measured_percent": 1.1, "magnetic_order": "antiferromagnetic", "vCPU_hours": 5.5, "longest_run": "Our DFT code, PBE+D3 relaxation (28 atoms, 36 k-points, spin-polarised, 7 steps): 2.0 min on 16 vCPUs (Intel Xeon)"}, {"method": "rev-vdW-DF2", "program": "VASP 6.6.1", "values": {"formation energy": -0.523}, "volume_above_measured_percent": -1.5, "magnetic_order": "ferrimagnetic, undecided"}, {"method": "revPBE+D3", "program": "our DFT code", "caution": "Some of these results are doubtful; see the notes after them.", "values": {"formation energy": -0.7}, "volume_above_measured_percent": 0.9, "magnetic_order": "antiferromagnetic, undecided", "vCPU_hours": 6.8, "longest_run": "Our DFT code, revPBE+D3 relaxation (14 atoms, 480 k-points, spin-polarised, 2 steps): 2.1 min on 16 vCPUs (Intel Xeon)"}, {"method": "rVV10", "program": "VASP 6.6.1", "values": {"formation energy": -0.48}, "volume_above_measured_percent": 3.6, "magnetic_order": "ferrimagnetic, undecided"}, {"method": "vdW-DF-cx", "program": "VASP 6.6.1", "values": {"formation energy": -0.515}, "volume_above_measured_percent": -3.9, "magnetic_order": "ferrimagnetic, undecided"}, {"method": "vdW-DF2", "program": "VASP 6.6.1", "values": {"formation energy": -0.568}, "volume_above_measured_percent": 15.4, "magnetic_order": "ferromagnetic, undecided"}, {"method": "vdW-DF3-opt2", "program": "VASP 6.6.1", "values": {"formation energy": -0.517}, "volume_above_measured_percent": -2.4, "magnetic_order": "ferrimagnetic, undecided"}], "meta-GGAs": [{"method": "LAK", "program": "VASP 6.6.1", "values": {"formation energy": -0.8}, "volume_above_measured_percent": 10.5, "magnetic_order": "ferromagnetic"}, {"method": "MS2", "program": "VASP 6.6.1", "values": {"formation energy": -0.739}, "volume_above_measured_percent": 1.2, "magnetic_order": "ferrimagnetic, undecided"}, {"method": "OFR2", "program": "VASP 6.6.1", "notes": ["In our tests this functional took one or more elements, which it isn't run on, to energies that seem too low by over 0.1 eV per atom. A compound could do the same."], "values": {"formation energy": -0.672}, "volume_above_measured_percent": -2.4, "magnetic_order": "antiferromagnetic"}, {"method": "revTPSS", "program": "VASP 6.6.1", "notes": ["In our tests this functional took one or more elements, which it isn't run on, to energies that seem too low by over 0.1 eV per atom. A compound could do the same."], "values": {"formation energy": -0.587}, "volume_above_measured_percent": -1.5, "magnetic_order": "ferrimagnetic, undecided"}, {"method": "r²SCAN", "program": "our DFT code", "values": {"formation energy": -0.825, "cohesive energy": 3.66}, "volume_above_measured_percent": 4.7, "magnetic_order": "ferromagnetic", "vCPU_hours": 3.8, "longest_run": "Our DFT code, r²SCAN single point (56 atoms, 36 k-points, spin-polarised, light settings): 1.7 min on 16 vCPUs (AMD EPYC)"}, {"method": "r²SCAN", "program": "VASP 6.6.1", "values": {"formation energy": -0.83, "cohesive energy": 3.66}, "volume_above_measured_percent": 4.8, "magnetic_order": "ferromagnetic"}, {"method": "r²SCAN", "program": "ABINIT 10.8.3", "values": {"formation energy": -0.834}, "volume_above_measured_percent": 4.9, "magnetic_order": "ferromagnetic"}, {"method": "r²SCAN+D3", "program": "our DFT code", "caution": "Some of these results are doubtful; see the notes after them.", "values": {"formation energy": -0.865}, "volume_above_measured_percent": 2.6, "magnetic_order": "ferromagnetic", "vCPU_hours": 3.4, "longest_run": "Our DFT code, r²SCAN+D3 single point (56 atoms, 36 k-points, spin-polarised, light settings): 59 s on 16 vCPUs (AMD EPYC)"}, {"method": "r²SCAN+D4", "program": "our DFT code", "values": {"formation energy": -0.857}, "volume_above_measured_percent": 4.5, "magnetic_order": "ferromagnetic, undecided", "vCPU_hours": 3.3, "longest_run": "Our DFT code, r²SCAN+D4 relaxation (14 atoms, 80 k-points, spin-polarised, 14 steps): 91 s on 16 vCPUs (AMD EPYC)"}, {"method": "r²SCAN+rVV10", "program": "our DFT code", "values": {"formation energy": -0.822, "cohesive energy": 3.87}, "volume_above_measured_percent": 2.5, "magnetic_order": "ferromagnetic", "vCPU_hours": 2.9, "longest_run": "Our DFT code, r²SCAN+rVV10 single point (56 atoms, 36 k-points, spin-polarised, light settings): 52 s on 16 vCPUs (AMD EPYC)"}, {"method": "SCAN", "program": "VASP 6.6.1", "values": {"formation energy": -0.792}, "volume_above_measured_percent": 3.7, "magnetic_order": "antiferromagnetic, undecided"}, {"method": "r²SCAN+rVV10, corrected for spin–orbit coupling", "program": "our DFT code", "structure_from": "r²SCAN+rVV10", "spin_orbit_shift_from": {"formation energy": "r²SCAN+rVV10+SOC in our DFT code"}, "values": {"formation energy": -0.809}, "vCPU_hours": 0.93, "longest_run": "Our DFT code, r²SCAN+rVV10+SOC single point with band energies (14 atoms, 60 k-points, bands at 16 k-points): 3.5 min on 16 vCPUs (Intel Xeon)"}, {"method": "r²SCAN, corrected for spin–orbit coupling", "program": "our DFT code", "structure_from": "r²SCAN", "spin_orbit_shift_from": {"formation energy": "r²SCAN+SOC in our DFT code"}, "values": {"formation energy": -0.812}, "vCPU_hours": 0.47, "longest_run": "Our DFT code, r²SCAN+SOC single point with band energies (14 atoms, 60 k-points, bands at 16 k-points): 1.8 min on 16 vCPUs (AMD EPYC)"}], "functionals with a Hubbard U": [{"method": "PBE+U", "program": "our DFT code", "is_fitted_to_such_measurements": true, "notes": ["The reference energies of O₂, F₂, Cl₂ and each metal with a U, and most values of U, were fitted to measured formation enthalpies, which may have included this crystal's."], "values": {"formation energy": -0.605}, "volume_above_measured_percent": 9.6, "magnetic_order": "ferromagnetic", "vCPU_hours": 3.3, "longest_run": "Our DFT code, PBE+U single point (14 atoms, 40 k-points, spin-polarised): 51 s on 4 vCPUs (Intel Xeon)"}], "hybrid functionals": [{"method": "B3LYP", "program": "our DFT code", "values": {"formation energy": -0.836}, "volume_above_measured_percent": 11.6, "magnetic_order": "ferromagnetic", "vCPU_hours": 14, "longest_run": "Our DFT code, B3LYP single point (28 atoms, 10 k-points, spin-polarised): 7.0 min on 32 vCPUs (Intel Xeon)"}, {"method": "HSE06", "program": "our DFT code", "values": {"formation energy": -0.842}, "volume_above_measured_percent": 5.2, "magnetic_order": "ferromagnetic", "vCPU_hours": 16, "longest_run": "Our DFT code, HSE06 single point (28 atoms, 10 k-points, spin-polarised): 10 min on 32 vCPUs (AMD EPYC)"}, {"method": "HSE06+D3", "program": "our DFT code", "caution": "Some of these results are doubtful; see the notes after them.", "values": {"formation energy": -0.967}, "volume_above_measured_percent": 1.0, "magnetic_order": "ferromagnetic", "vCPU_hours": 14, "longest_run": "Our DFT code, HSE06+D3 single point (28 atoms, 10 k-points, spin-polarised): 9.8 min on 32 vCPUs (Intel Xeon)"}, {"method": "HSEsol", "program": "our DFT code", "values": {"formation energy": -0.848}, "volume_above_measured_percent": 0.9, "magnetic_order": "ferromagnetic", "vCPU_hours": 33, "longest_run": "Our DFT code, HSEsol relaxation (28 atoms, 10 k-points, spin-polarised, 5 steps): 19 min on 32 vCPUs (AMD EPYC)"}, {"method": "PBE0", "program": "our DFT code", "values": {"formation energy": -0.846}, "volume_above_measured_percent": 5.1, "magnetic_order": "ferromagnetic", "vCPU_hours": 14, "longest_run": "Our DFT code, PBE0 single point (28 atoms, 10 k-points, spin-polarised): 11 min on 32 vCPUs (Intel Xeon)"}, {"method": "r²SCAN0", "program": "our DFT code", "values": {"formation energy": -0.963}, "volume_above_measured_percent": 5.0, "magnetic_order": "ferromagnetic", "vCPU_hours": 16, "longest_run": "Our DFT code, r²SCAN0 single point (28 atoms, 10 k-points, spin-polarised): 12 min on 32 vCPUs (Intel Xeon)"}, {"method": "r²SCANh", "program": "our DFT code", "values": {"formation energy": -0.896}, "volume_above_measured_percent": 4.9, "magnetic_order": "ferromagnetic", "vCPU_hours": 10, "longest_run": "Our DFT code, r²SCANh single point (28 atoms, 10 k-points, spin-polarised): 6.0 min on 32 vCPUs (AMD EPYC)"}, {"method": "HSE06, corrected for spin–orbit coupling", "program": "our DFT code", "structure_from": "HSE06", "spin_orbit_shift_from": {"formation energy": "r²SCAN+SOC in our DFT code"}, "values": {"formation energy": -0.829}, "vCPU_hours": 0.47, "longest_run": "Our DFT code, r²SCAN+SOC single point with band energies (14 atoms, 60 k-points, bands at 17 k-points): 1.8 min on 16 vCPUs (AMD EPYC)"}]}, "without_a_value": [{"methods": ["r²SCAN-L in VASP"], "why": "It gave no result. The electrons settled in another state when the bands were calculated."}], "notes_on_the_results": {"notes_on_several_methods": [{"methods": ["PBEsol", "optB86b-vdW", "rev-vdW-DF2", "rVV10", "vdW-DF-cx", "vdW-DF3-opt2", "MS2"], "note": "Its relaxed structure has space group Cm."}, {"methods": ["PBE+D3", "revPBE+D3", "r²SCAN+D3", "HSE06+D3"], "note": "D3's coefficients change steeply with this crystal's size, which may have given it a false cell, energy, modulus or magnetic order."}]}}